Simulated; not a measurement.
{"formula": "NaTiSi2O6", "space_group": "P-1", "property": "electric field gradients and quadrupole couplings", "method": {"name": "r²SCAN+U (U = 1.4 eV on Ti)", "program": "dft", "known_error": "In our tests on 74 crystals, none a known magnet or with a U, 83 quadrupole couplings lay typically 10% from the measured ones, but small ones can be far off, and in four salts with nearly degenerate d orbitals Fe's Mössbauer splittings were mostly 1.6 to 3 times too large."}, "notes": ["The gradients are for atoms at rest. Vzz is the tensor's principal value of largest size. A coupling is the size of eQVzz/h, for the isotope's tabulated quadrupole moment Q (Stone, IAEA, INDC(NDS)-0833, 2021). A site's number counts its element's sites in the structure's order.", "The gradients are those of the magnetic state, whose order, uneven filling of the orbitals or slight distortion can give a site a gradient or an asymmetry that the structure's symmetry forbids. Where it makes a site's atoms differ, the largest is given. An NQR line leaves out the hyperfine field of that order, which would split it.", "The remaining notes are on the crystal's structure and ground state.", "r²SCAN+U can choose the wrong magnetic order, or give one to a crystal that really has none.", "A U can give moments to a compound with one d electron that really has none, as it does the metal SrVO₃, and VO₂, whose ions really pair.", "With a U, an order of the d orbitals can distort a crystal far more than it really does."], "caution": "The crystal's structure or ground state is in some doubt; see the notes after the results.", "structure": {"cell": {"a": 5.322, "b": 6.534, "c": 6.663, "alpha": 84.91, "beta": 77.48, "gamma": 77.77}, "sites": [["Na", "2i", 0.243, 0.1974, 0.2981], ["Ti", "2i", 0.255, 0.599, 0.9033], ["Si", "2i", 0.2419, 0.1219, 0.7941], ["Si", "2i", 0.2569, 0.7004, 0.3839], ["O", "2i", 0.0161, 0.1408, 0.657], ["O", "2i", 0.1505, 0.3048, 0.9605], ["O", "2i", 0.1909, 0.6086, 0.6141], ["O", "2i", 0.3022, 0.8866, 0.8898], ["O", "2i", 0.3546, 0.5355, 0.2002], ["O", "2i", 0.481, 0.8455, 0.3598]], "relaxed_in": "r²SCAN+U (U = 1.4 eV on Ti)", "starting_structure": "a measured one from the Crystallography Open Database"}, "values": {"sites": {"Na": {"Vzz_1e21_V_per_m2": 1.31, "asymmetry": 0.34, "Vzz_axis": "at 85° to its shortest bond (to O)", "isotope": "23Na", "quadrupole_coupling_size_MHz": 3.3, "highest_NQR_line_MHz": 1.68}, "Ti": {"Vzz_1e21_V_per_m2": 6.8, "asymmetry": 0.26, "isotope": "49Ti", "quadrupole_coupling_size_MHz": 40.6, "highest_NQR_line_MHz": 8.64}, "Si1": {"Vzz_1e21_V_per_m2": -2.56, "asymmetry": 0.22}, "Si2": {"Vzz_1e21_V_per_m2": -3.7, "asymmetry": 0.11}, "O1": {"Vzz_1e21_V_per_m2": 8.73, "asymmetry": 0.15, "isotope": "17O", "quadrupole_coupling_size_MHz": 5.4, "highest_NQR_line_MHz": 1.61}, "O2": {"Vzz_1e21_V_per_m2": 5.16, "asymmetry": 0.63, "isotope": "17O", "quadrupole_coupling_size_MHz": 3.2, "highest_NQR_line_MHz": 0.899}, "O3": {"Vzz_1e21_V_per_m2": 5.88, "asymmetry": 0.3, "isotope": "17O", "quadrupole_coupling_size_MHz": 3.64, "highest_NQR_line_MHz": 1.07}, "O4": {"Vzz_1e21_V_per_m2": 5.45, "asymmetry": 0.05, "isotope": "17O", "quadrupole_coupling_size_MHz": 3.38, "highest_NQR_line_MHz": 1.01}, "O5": {"Vzz_1e21_V_per_m2": 4.86, "asymmetry": 0.43, "isotope": "17O", "quadrupole_coupling_size_MHz": 3.01, "highest_NQR_line_MHz": 0.873}, "O6": {"Vzz_1e21_V_per_m2": 8.71, "asymmetry": 0.12, "isotope": "17O", "quadrupole_coupling_size_MHz": 5.39, "highest_NQR_line_MHz": 1.61}}}, "ground_state": {"method": "r²SCAN+U", "program": "dft", "energy_above_hull_meV_per_atom": 0, "magnetic_order": "antiferromagnetic"}, "notes_on_the_results": {"notes": ["The remaining notes are on the crystal's structure and ground state.", "The crystal's relaxation began in space group C2/c with 20 atoms in the primitive cell, and didn't keep that symmetry.", "The electrons with a U may settle in several states, and this is the lowest that a search found in this cell."]}, "run_times": {"this_property": ["r²SCAN+U single point with electric field gradients (40 atoms, 98 k-points, spin-polarised): 57 s on 16 vCPUs (AMD EPYC)."]}}